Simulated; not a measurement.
{"formula": "Zr8N7", "space_group": "C2/m", "property": "orbital make-up of the electronic states", "method": {"name": "r²SCAN, with Löwdin's projections of the states", "program": "our DFT code", "known_error": "In our tests on 61 crystals, our DFT code and VASP agreed within 0.05 eV on a centre and 1 point on a share nine times in ten, but another choice of orbitals often changes a share by 10 to 60% of itself, and typically moves a centre by 0.1 eV, or by 0.3 for an early metal's d and 0.7 for a metal's p."}, "notes": ["Our DFT code projects the states on free atoms' orbitals, made orthogonal by Löwdin's method, and our own script averages over energy, so counts and shares are approximate.", "A shell's centre is the mean energy of the middle 80% of its filled states, over all its element's atoms, and its marks are the means around their 10% and 90% points. Its count includes its share of the bonds, so a formally empty shell has one too.", "What a shell has below the lowest energy that is counted, as in the 2s bands of N, O and F, is left out, so its count can be short.", "Energies are from the Fermi level, and states are counted down to −12 eV. A shell may have gaps between its marks, so its centre is a mean and needn't be a level. Weight in a distant band can pull a mark far out, and the centre too.", "Densities of states are of both spins, and are converged to about 5%, except beside narrow peaks and in dips. Those at the Fermi level are averaged over about 0.1 eV, so beside a steep edge they take in its tail.", "The rest of the states lies in shells that aren't named, such as most elements' outer s, or in no orbital, as between the atoms. Most metals' empty p shells aren't projected on, so their neighbours' counts and shares take in part of that weight."], "structure": {"cell": {"a": 11.255, "b": 6.495, "c": 5.617, "beta": 109.68}, "sites": [["Zr", "4i", 0.1248, 0, 0.749], ["Zr", "4i", 0.3722, 0, 0.2579], ["Zr", "8j", 0.1273, 0.2441, 0.2563], ["N", "2a", 0, 0, 0], ["N", "4e", 0.25, 0.25, 0], ["N", "4h", 0, 0.2486, 0.5], ["N", "4i", 0.249, 0, 0.4987]], "relaxed_in": "r²SCAN", "starting_structure": "a calculated one from the Open Quantum Materials Database"}, "values": {"filled_shells": {"Zr 4d": {"electrons_per_atom": 2.5, "centre_eV": -3.81, "lower_mark_eV": -6.5, "upper_mark_eV": -0.6}, "N 2p": {"electrons_per_atom": 4.1, "centre_eV": -5.37, "lower_mark_eV": -6.7, "upper_mark_eV": -3.8}}, "states_at_the_fermi_level_per_eV_per_atom": 0.3, "mean_states_per_eV_per_atom_in_ranges_from_the_fermi_level": {"−1.5 to 0 eV": 0.26, "−0.3 to 0 eV": 0.23, "0 to 0.3 eV": 0.37, "0 to 1.5 eV": 0.44}, "shares_at_the_fermi_level_percent": {"Zr 4d": 82, "N 2p": 14, "the rest": 4}, "states_at_the_fermi_level_per_eV_per_atom_of_its_element": {"Zr 4d": 0.46, "N 2p": 0.089}}, "ground_state": {"method": "r²SCAN", "program": "our DFT code", "energy_above_hull_meV_per_atom": 1, "magnetic_order": "none"}, "notes_on_the_results": {"notes": ["Within 1.5 eV of the Fermi level the density of states, per eV and atom and averaged over about 0.1 eV, is highest (0.51) at the upper end of that range. Within 1.5 eV of the Fermi level it is lowest (0.22) at −0.20 eV."]}, "run_times": {"this_property": ["Our DFT code, r²SCAN single point with density of states (15 atoms, 7×7×7 k-mesh, 13×13×13 k-mesh for the density of states): 49 s on 16 vCPUs (AMD EPYC)."]}}